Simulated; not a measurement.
{"formula": "Cd", "space_group": "P6_3/mmc", "property": "the elastic constants, and the bulk, shear and Young's moduli", "method": {"name": "small strains, starting from the crystal as relaxed in rVV10", "program": "VASP 6.6.1", "run_in": "rVV10", "as_run": ["VASP strained the relaxed crystal, in rVV10."], "by_quantity": ["bulk modulus: rVV10, Hill's mean"], "in_general": "The cell is strained slightly along each independent direction, its atoms are relaxed, and the elastic constants are read from the stresses, in the ground state's own method and magnetic order. The moduli are Hill's means for a dense polycrystal at 0 K. They say how a perfect crystal gives at first, and nothing of when it yields or breaks. Our DFT code, VASP or ABINIT gives the forces and stresses, and our own scripts fit the constants to them. Outside our DFT code they also relax the atoms, and they correct VASP's stress for its cutoff."}, "notes": ["VASP strained the relaxed crystal, in rVV10."], "structure": {"cell": {"a": 3.058, "c": 5.729}, "sites": [["Cd", "2c", "1/3", "2/3", 0.25]], "relaxed_in": "rVV10", "starting_structure": "a measured one from the Crystallography Open Database"}, "values": {"bulk_modulus_in_GPa": 40, "shear_modulus_in_GPa": 8, "Young's_modulus_in_GPa": 22}, "notes_on_the_results": {"notes": ["Elastic constants in GPa (atoms relaxed under strains of about 2%, x along a and y in the plane of a and b): C₁₁ = 63.5, C₁₂ = 47.8, C₁₃ = 31.7, C₃₃ = 37.9, C₄₄ = 7.0.", "A polycrystal, by Hill's mean: bulk modulus 39.8 GPa, shear modulus 7.7 GPa, Young's modulus 21.8 GPa, Poisson's ratio 0.41."]}, "run_times": {"this_calculation": ["The learned potential PET-OMat, finite-difference Hessian to precondition DFT's relaxation, 4 runs (2 atoms): 1 to 8 s each on 4 vCPUs (Intel Xeon), summing to 18 s.", "VASP, rVV10 relaxation in a fixed cell for the elastic constants, 4 runs (2 atoms, 10,206 k-points): from 61 s (1 step) to 12 min (4 steps) on 16 vCPUs, summing to 23 min.", "Together these used 6.2 vCPU-hours."]}}